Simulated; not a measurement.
{"formula": "LaSc5Zn4", "space_group": "P4/mmm", "property": "optical response and colour of a metal", "method": {"name": "r²SCAN", "program": "dft", "known_error": "In our tests on 21 metals, its reflectance near 633 nm missed the measured one by 4 percentage points in the median, but by 19 to 28 in copper, TiN and AuAl₂, and in an earlier test by 38 in VN."}, "notes": ["The spectrum is that of independent particles, without local fields or spin–orbit coupling. The free electrons' damping isn't calculated, but taken as 0.1 eV. The transitions between bands are smeared by 0.1 eV, and their lifetimes, which would smooth peaks and dips, are left out.", "A reflectance is a flat surface's at normal incidence, and the colour is that of its mirror reflection in daylight. They and ε are means over polarisations. The film is free-standing and has that mean ε, and the sunlight is AM1.5G. The sphere is far smaller than the wavelength, and a value for a range is a mean over photon energy.", "r²SCAN misplaces the f levels of La, so the transitions from or to them are unreliable.", "The lowest plasmon is taken as the first energy at which ε₁ rises through zero with an ε₂ under 2, or under 5 if that zero is sharp. The strongest peak of energy loss can lie far higher. Over 8 eV ε₁ often grazes zero, so the plasmon can be many eV wide, and another zero could have counted. Its energy hasn't been tested against measurement."], "values": {"unscreened_plasma_energy_of_free_electrons_eV": 3.57, "least_unscreened_plasma_energy_over_polarisations_eV": 2.07, "polarisation_of_plasmon_and_onset": "across c", "lowest_plasmon_eV": 12.7, "interband_onset_eV": null, "reflectance_percent": {"450 nm": 52, "550 nm": 55, "633 nm": 56, "650 nm": 56}, "permittivity_at_633_nm": {"ε1": -2.9, "ε2": 19}, "interband_ε2": {"0.5 eV": 37, "0.75 eV": 20, "1 eV": 23, "1.25 eV": 25, "1.5 eV": 23, "2 eV": 19, "3 eV": 9.8, "5 eV": 6.2}, "plasmonic_quality_−ε1/ε2_at_633_nm": 0.15, "colour_CIELAB": {"L*": 79, "a*": 0, "b*": 3, "C*": 3}, "sunlight_absorbed_by_an_opaque_piece_percent": 43, "daylight_through_a_10_nm_film_percent": 27, "width_of_hyperbolic_range_eV": 0.0, "absorption_of_a_small_sphere_in_water_um2_per_um3": {"400 to 700 nm": 20, "700 to 1350 nm": 6.0}, "mean_interband_ε2_from_800_to_2500_nm": 24}, "structure": {"cell": {"a": 3.35, "c": 18.63}, "sites": [["La", "1a", 0, 0, 0], ["Sc", "1d", 0.5, 0.5, 0.5], ["Sc", "2h", 0.5, 0.5, 0.1457], ["Sc", "2h", 0.5, 0.5, 0.3223], ["Zn", "2g", 0, 0, 0.2327], ["Zn", "2g", 0, 0, 0.4105]], "relaxed_in": "r²SCAN", "starting_structure": "a calculated one from the Alexandria database"}, "ground_state": {"method": "r²SCAN", "program": "dft", "energy_above_hull_meV_per_atom": 32, "magnetic_order": "none"}, "notes_on_the_results": {"notes": ["The free electrons' plasma energy is 3.57 eV (4.1 across c and 2.1 along c). The plasmon is given for light polarised across c, where the crystal conducts best. That polarisation's ε₁ first rises through zero at 1.23 eV, but with an ε₂ of 22 that is too damped to count as a plasmon. The lowest zero that is sharp, or has little loss, is the plasmon at 12.70 eV.", "Up to 8 eV, the mean ε₂ of the transitions between bands has local peaks of 27 at 1.2 eV and 10 at 6.0 eV. For light polarised across c, the ε₂ of the transitions between bands is already over 1 at 0.3 eV, the lowest energy that is looked at, so no onset is given. A clear window, in which it stays under 1 just above the plasmon, is looked for only where the plasmon lies under 5 eV.", "At 633 nm, depending on the polarisation, it reflects 53% across c and 61% along c, a contrast of 7 points by the unrounded values.", "The absorption of a small sphere of it in water has no strong, clear peak between 0.5 and 5 eV, but rises to 73 μm² per μm³ by 5 eV. The sphere's plasmon needs ε₁ near −3.5 and a small ε₂.", "From 5.07 eV to 5.48 eV, ε₁ is negative for one polarisation and positive for another, and that is the widest of several such stretches. But to count as hyperbolic it has to be larger in size than ε₂ in both, and no such range is 0.05 eV wide. Within that stretch it comes nearest at 5.11 eV, where ε is −0.62 + 6.2i across c and 0.62 + 5.4i along c."]}, "run_times": {"this_property": ["r²SCAN single point with independent-particle optics (10 atoms, 324 k-points, 162-point k-mesh for the optics, 157 bands, k·p interpolation between the k-points): 84 s on 4 vCPUs (AMD EPYC)."]}}